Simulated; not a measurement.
{"formula": "Ba5In2Sn", "space_group": "I4/mcm", "property": "orbital make-up of the electronic states", "method": {"name": "r²SCAN, with Löwdin's projections of the states", "program": "our DFT code", "known_error": "In our tests on 61 crystals, our DFT code and VASP agreed within 0.05 eV on a centre and 1 point on a share nine times in ten, but another choice of orbitals often changes a share by 10 to 60% of itself, and typically moves a centre by 0.1 eV, or by 0.3 for an early metal's d and 0.7 for a metal's p."}, "notes": ["Our DFT code projects the states on free atoms' orbitals, made orthogonal by Löwdin's method, and our own script averages over energy, so counts and shares are approximate.", "A shell's centre is the mean energy of the middle 80% of its filled states, over all its element's atoms, and its marks are the means around their 10% and 90% points. Its count includes its share of the bonds, so a formally empty shell has one too.", "Energies are from the Fermi level, and states are counted down to −17 eV. A shell may have gaps between its marks, so its centre is a mean and needn't be a level. Weight in a distant band can pull a mark far out, and the centre too.", "Densities of states are of both spins, and are converged to about 5%, except beside narrow peaks and in dips. Those at the Fermi level are averaged over about 0.1 eV, so beside a steep edge they take in its tail.", "The rest of the states lies in shells that aren't named, such as most elements' outer s, or in no orbital, as between the atoms. Most metals' empty p shells aren't projected on, so their neighbours' counts and shares take in part of that weight.", "The empty d shell of Ba is projected on for the shares, and not for the counts.", "The d shell of Ba is wide enough to take in part of the neighbours' states, so its weight at the Fermi level can be too high.", "These states are calculated without spin–orbit coupling, which would split Ba 5p, In 5p and Sn 5p."], "caution": "The crystal's structure or ground state is in some doubt; see the notes after the results.", "structure": {"cell": {"a": 9.097, "c": 17.266}, "sites": [["Ba", "4c", 0, 0, 0], ["Ba", "16l", 0.1821, 0.6821, 0.1459], ["In", "8h", 0.3902, 0.8902, 0], ["Sn", "4a", 0, 0, 0.25]], "relaxed_in": "r²SCAN", "starting_structure": "a calculated one from the Alexandria database"}, "values": {"filled_shells": {"Ba 5p": {"electrons_per_atom": 6.0, "centre_eV": -14.32, "lower_mark_eV": -14.7, "upper_mark_eV": -14.1}, "In 5s": {"electrons_per_atom": 1.5, "centre_eV": -5.01, "lower_mark_eV": -6.1, "upper_mark_eV": -3.2}, "In 5p": {"electrons_per_atom": 3.1, "centre_eV": -0.97, "lower_mark_eV": -4.8, "upper_mark_eV": -0.2}, "Sn 5s": {"electrons_per_atom": 1.8, "centre_eV": -6.32, "lower_mark_eV": -6.5, "upper_mark_eV": -5.9}, "Sn 5p": {"electrons_per_atom": 4.3, "centre_eV": -0.94, "lower_mark_eV": -1.7, "upper_mark_eV": -0.4}}, "states_at_the_fermi_level_per_eV_per_atom": 0.48, "mean_states_per_eV_per_atom_in_ranges_from_the_fermi_level": {"−1.5 to 0 eV": 0.96, "−0.3 to 0 eV": 0.81, "0 to 0.3 eV": 0.74, "0 to 1.5 eV": 1.01}, "shares_at_the_fermi_level_percent": {"Ba 5d": 52, "In 5p": 29, "Sn 5p": 5, "In 5s": 1, "the rest": 13}, "states_at_the_fermi_level_per_eV_per_atom_of_its_element": {"Ba 5d": 0.4, "In 5s": 0.02, "In 5p": 0.56, "Sn 5s": 0.007, "Sn 5p": 0.19}}, "ground_state": {"method": "r²SCAN", "program": "our DFT code", "energy_above_hull_meV_per_atom": 29, "magnetic_order": "ferromagnetic", "kind_of_order_is_decided_in_this_method": false}, "notes_on_the_results": {"notes": ["Within 1.5 eV of the Fermi level the density of states, per eV and atom and averaged over about 0.1 eV, is highest (1.61) at +1.40 eV. Within 1.5 eV of the Fermi level it is lowest (0.44) at +0.50 eV.", "The remaining notes are on the crystal's structure and ground state.", "The magnetic order is undecided, since the lowest states are too close to rank with confidence. DFT often gives a metal weak moments that the real one lacks, so this one's may not be real."]}, "run_times": {"this_property": ["Our DFT code, r²SCAN single point with density of states, 2 runs (16 atoms, 5×5×5 k-mesh, 8×8×8 k-mesh for the density of states, spin-polarised): 1.8 to 2.0 min each on 16 vCPUs (AMD EPYC).", "Of these, the runs added for the analysis of the shells (methods run: r²SCAN) used 32 vCPU-minutes.", "Of these, the runs added for the analysis of the Fermi level (methods run: r²SCAN) used 29 vCPU-minutes.", "A calculation may also rest on runs that weren't added for it."]}}